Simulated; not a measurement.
{"formula": "Pb2Cu(OH)2Cl3", "space_group": "I4_1/acd", "property": "refractive index and optical absorption", "method": {"name": "r²SCAN+rVV10 by independent particles, moved to HSE06's gap, without excitons, local fields, phonons or spin–orbit coupling", "program": "dft", "known_error": "In our tests on 54 crystals with direct gaps over 1.2 eV, it missed the refractive index measured below the gap by 3% on average, while Abbe numbers were about a quarter too high, and absorption near the edge was often only half the measured."}, "notes": ["Local fields would lower the index and the absorption most for light polarised perpendicular to its chains. If p, d or f levels of Pb form a band edge, spin–orbit coupling mixes them, which can brighten a weak or forbidden transition, though not one that parity forbids, and can shrink the spread between polarisations.", "The onsets share the error of HSE06's gap. In our tests on ten halides of Tl or Pb, HSE06 without spin–orbit coupling missed the measured gap by 0.3 eV on average, either way.", "In our tests on five halides of Tl or Pb, HSE06's gap with the coupling was 0.4 to 1.0 eV narrower than the measured one.", "The remaining notes are on the crystal's structure and ground state.", "r²SCAN binds monovalent Cu in halides too weakly against divalent Cu and the metal, by 0.3 to 0.5 eV for each Cu atom in our tests against measurement. So it makes the real CuCl, CuBr and CuI unstable, and halides with less Cu too stable.", "r²SCAN+rVV10 puts Cu's and Ag's filled d levels too high, so such a compound's gap is typically 1 to 2 eV too narrow, and can close.", "With spin–orbit coupling a gap in r²SCAN+rVV10 is usually too narrow, so it needn't be nearer the real one than the gap without."], "caution": "Some of these results are doubtful; see the notes after them.", "values": {"refractive_index_at_long_wavelengths": 2.02, "electronic_permittivity": 4.09, "refractive_index_at_589_nm": 2.08, "refractive_index_at_589_nm_by_polarisation": {"across c": 2.08, "along c": 2.09}, "birefringence_at_long_wavelengths": 0.009, "birefringence_at_589_nm": 0.013, "abbe_number": 22, "onset_of_direct_absorption_at_1_per_μm_eV": 3.45, "onset_above_band_gap_eV": 0.19, "onset_of_direct_absorption_at_10_per_μm_eV": 4.41, "direct_absorption_at_589_nm_per_μm": 0, "efficiency_of_an_ideal_solar_cell_0.5_μm_thick_by_direct_absorption_percent": 1.5}, "structure": {"origin_choice": 2, "cell": {"a": 13.675, "c": 15.205}, "sites": [["Pb", "32g", 0.099, 0.1491, 0.4613], ["Cu", "16f", 0.3338, 0.5838, 0.125], ["O", "32g", 0.0705, 0.1796, 0.9432], ["H", "32g", 0.1138, 0.1382, 0.9775], ["Cl", "16e", 0.22, 0, 0.25], ["Cl", "32g", 0.0017, 0.0467, 0.1218]], "relaxed_in": "r²SCAN+rVV10", "starting_structure": "a measured one from the Crystallography Open Database"}, "ground_state": {"method": "r²SCAN+rVV10", "program": "dft", "energy_above_hull_meV_per_atom": 13, "magnetic_order": "none"}, "notes_on_the_results": {"notes": ["Every transition is moved up by 1.25 eV, which makes the least direct gap 3.25 eV, as in HSE06. That is also its band gap.", "The transition across r²SCAN+rVV10's least direct gap, at Γ, is forbidden or nearly so: its Kane energy 2|p|²/m is under 0.01 eV. The first transition at that point whose mean Kane energy is 1 eV or more lies 2.03 eV higher.", "Some polarisation reaches 1 per μm at 3.38 eV, and at 3.59 eV all of them do, a spread of 0.21 eV. By axis, it is first reached at 3.59 eV across c and 3.38 eV along c.", "Up to 10 eV, the mean ε₂, smoothed by 0.1 eV, has a peak of 6.5 at 7.6 eV.", "Spin–orbit coupling, which is left out, narrows the least direct gap by 0.36 eV, and may move the onsets by as much. A solar cell's efficiency could be far from this one.", "The remaining notes are on the crystal's structure and ground state.", "The ground state's band edges weren't searched for again with spin–orbit coupling, so its gap with that may be too wide."]}, "run_times": {"this_property": ["HSE06 single point (80 atoms, 4 k-points): 2.1 min on 32 vCPUs (Intel Xeon).", "r²SCAN+rVV10 single point with independent-particle optics (80 atoms, 16 k-points, 608 bands, k·p interpolation between the k-points): 5.0 min on 16 vCPUs (Intel Xeon).", "r²SCAN+rVV10 single point with independent-particle optics (80 atoms, 16 k-points, 1 k-point for the optics, 121 empty bands): 78 s on 16 vCPUs (Intel Xeon).", "Together these used 2.8 vCPU-hours."]}}